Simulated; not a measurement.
{"formula": "Sb3Se2", "space_group": "R-3m", "property": "Mössbauer parameters", "of": {"nucleus": "121Sb"}, "method": {"name": "r²SCAN+rVV10", "program": "dft", "known_error": "In our tests its isomer shifts missed 16 measured ones by 0.5 mm/s on average, and its quadrupole couplings missed 83 measured ones of various elements, three of them Sb's, by 10% in the median."}, "notes": ["The parameters are for atoms at rest. Velocities are for the γ ray of 37.13 keV. The coupling is eQVzz, for the ground level's tabulated quadrupole moment Q of −543 mb (Stone, IAEA, INDC(NDS)-0833, 2021). A site's number counts its element's sites in the structure's order.", "The isomer shift is against InSb, from the density at the nucleus by a straight line that is fitted to the measured shifts of 16 sites. In our tests that line put InSb itself at +0.47 mm/s, and not at zero. How well it ranks similar crystals hasn't been tested.", "Spin–orbit coupling is left out, which can move the gradients at and beside Sb. In our tests it moved some heavy elements' by next to nothing, and Bi's in Bi₂Se₃ by over half."], "caution": "Some of these results are doubtful; see the notes after them.", "structure": {"cell": {"a": 4.086, "c": 28.74}, "sites": [["Sb", "3a", 0, 0, 0], ["Sb", "6c", 0, 0, 0.1949], ["Se", "6c", 0, 0, 0.3903]], "relaxed_in": "r²SCAN+rVV10", "starting_structure": "a calculated one from the Alexandria database"}, "values": {"sites": {"Sb1": {"isomer_shift_mm_per_s": -6.4, "quadrupole_coupling_mm_per_s": -0.46, "Vzz_1e21_V_per_m2": 1.06, "asymmetry": 0, "Vzz_axis": "along c"}, "Sb2": {"isomer_shift_mm_per_s": -3.09, "quadrupole_coupling_mm_per_s": -3.19, "Vzz_1e21_V_per_m2": 7.28, "asymmetry": 0, "Vzz_axis": "along c"}}, "mean_isomer_shift_mm_per_s": -4.19}, "ground_state": {"method": "r²SCAN+rVV10", "program": "dft", "energy_above_hull_meV_per_atom": 68, "magnetic_order": "none"}, "notes_on_the_results": {"notes": ["At Sb1, a coarser mesh of k-points changes the quadrupole coupling by 0.07 mm/s.", "By Löwdin's projections, Sb1's valence shell holds 1.89 s and 2.51 p electrons, of which the p orbital along the axis of Vzz holds 0.83 electrons, and the two across it 0.84 each on average; Sb2's valence shell holds 1.79 s and 3.07 p electrons, of which the p orbital along the axis of Vzz holds 1.01 electrons, and the two across it 1.03 each on average. These counts move charge from anions to cations, so they compare only between sites with like neighbours, and to about 0.03 electron. In our tests an imbalance of under 0.2 electron followed the gradient poorly. In a few test crystals an s electron was worth about −19 mm/s of shift, and a p electron +1."]}, "run_times": {"this_property": ["r²SCAN+rVV10 single point with electric field gradients, 2 runs (5 atoms): 7 s (1,728 k-points) and 10 s (3,267 k-points) on 16 vCPUs (AMD EPYC).", "r²SCAN+rVV10 single point (5 atoms, 722 k-points): 23 s on 4 vCPUs (AMD EPYC).", "Together these used 6.1 vCPU-minutes."]}}